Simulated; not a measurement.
{"material": "amorphous SiO₂/largely crystalline HfO₂ with an oxide layer of 75% Zr and 25% Hg", "family": "dipole layers between amorphous silica and largely crystalline hafnia", "design": {"dopant": "Zr", "codopant": "Hg", "share": 25}, "added_cations_1e14_per_cm2": {"Hg": 1.81, "Zr": 5.44}, "method": "Learned potentials made this structure. NEP89 quenched the two films, and PET-MAD relaxed them, and then, with every mass set to 25 u, melted the middle of the stack at 5000 K, held it at 3200 K for 4.5 ps, cooled it to 1400 K in 9 ps and then to 100 K, and relaxed it. r²SCAN at 500 eV (PAW, Γ point, dipole correction) then relaxed it for up to 12 steps, towards 0.12 eV/Å. Atoms tagged 0 stayed where the potentials put them, and those tagged 2 moved as one body. The undoped stacks' and crystalline oxides' values were calculated beforehand in the DFT code, with the same PAW files. A threshold shift is the vacuum step of a blank, which is the same stack with a layer of HfO₂, less this stack's.", "check_against_measurements": "This method missed its check: for six elements, differences between mean shifts were 0.32 V off, where 0.25 was allowed and predicting no change gives 0.44. That supports a large change's direction, and not its size. The other quantities are unchecked. No measured shift was compared for Hg. No measured shift was compared for Zr.", "limits": "There is no silicon channel, gate metal or fixed charge, and the layer was put at the interface by hand. The potentials have no explicit long-range electrostatics. PET-MAD's energies favour large dipoles more than r²SCAN's do, so it probably exaggerates differences between layers. The slab's free faces can set its gap. The melt's height is fixed by an assumed volume for each oxide, which the added thickness mostly repeats.", "note": "This is one small glass. Its step scatters from glass to glass by 0.6 to 1.2 V, depending on the layer, so only the mean of many is a prediction. A state's shares are as the DFT code divides it among the atoms, and another division would give other shares.", "zero_of_the_shifts": "The blank only adds HfO₂ to HfO₂, which should shift nothing, yet its vacuum step lies 0.26 ± 0.05 V from that of the stack with no layer, for an unknown cause. So the zero of these shifts is unsure by about that much, and those from the blank were mostly more negative than the measured ones.", "threshold_shift_of_all_cells_V": {"mean": -0.465, "standard_error": 0.078, "cells": 104, "mean_from_the_stack_with_no_layer": -0.166}, "r2SCAN": {"vacuum_step_hafnia_less_silica_eV": -2.202, "slab_gap_eV": 3.503, "highest_filled_state_shares": {"Si": 0.01, "O": 0.94, "Hf": 0.04, "Zr": 0.01, "Hg": 0.0}, "lowest_empty_state_shares": {"Si": 0.0, "O": 0.46, "Hf": 0.08, "Zr": 0.1, "Hg": 0.35}, "threshold_shift_V": 0.349, "largest_force_left_eV_per_angstrom": 0.087, "dopants": {"Hg": {"effective_coordination_number": 2.0, "oxygen_bond_angstrom": 1.999, "share_of_its_oxygens_on_Si": 0.25, "share_of_its_oxygens_on_Hf": 0.25}, "Zr": {"effective_coordination_number": 5.04, "oxygen_bond_angstrom": 2.058, "share_of_its_oxygens_on_Si": 0.44, "share_of_its_oxygens_on_Hf": 0.59}}, "Si_O_Si_bridges": 41, "oxygens_on_one_Si": 15, "O_O_bonds": 0}, "structure_from_the_learned_potentials": {"cell_angstrom": [10.5, 10.5, 29.0], "elements": "Si Si Si O O O O O Si O O O O O O O O O Si O Si O O O Si O O O O O Si O Si O O Si Si O Si Si Si O O O Si O O O Si O O Si O Si Si O O O O O O O O Si O O O Si Si O Si Si Hf O O Hf Hf O Hf O O O O O O Hf O Hf O Hf Hf O O Hf Hf O O O O Hf O O Hf O O O O Hf Hf Hf O Hf O O O O O Hf O O O O O Hf O Hf Hf O Hf O O O Hf O Hf O O O O O Hf O O O O O Zr Zr O Hg O O Zr O O O Zr O Hg O Zr O O Zr O O", "tags": "1010001100100101101101001010101101011000111101100110110100011001010110001221222122211212222212121222111211211122111121211121212211112222212111211111111111111111111111", "positions_angstrom": [[5.117, 9.425, 10.539], [5.356, 6.507, 5.791], [5.48, 1.689, 9.145], [4.18, 5.397, 5.63], [1.628, 4.806, 5.559], [1.114, 8.47, 7.725], [4.948, 2.719, 10.261], [4.424, 3.856, 12.603], [8.049, 5.33, 6.003], [6.78, 2.412, 8.456], [10.362, 1.362, 12.543], [6.089, 2.103, 5.939], [2.906, 4.525, 7.855], [2.478, 2.195, 12.428], [0.042, 10.028, 5.927], [0.376, 4.434, 11.833], [6.391, 4.792, 11.09], [6.75, 5.894, 5.198], [2.898, 5.587, 9.093], [7.996, 9.23, 17.66], [1.043, 8.726, 6.133], [5.568, 8.127, 9.64], [2.514, 9.02, 5.574], [9.442, 9.755, 8.259], [0.275, 1.894, 9.397], [4.476, 9.098, 7.478], [3.487, 9.442, 10.427], [7.927, 3.803, 6.512], [1.902, 10.147, 12.422], [8.487, 1.21, 6.708], [0.383, 4.681, 10.248], [1.275, 1.058, 10.368], [0.017, 8.71, 8.883], [2.539, 7.808, 12.347], [3.513, 2.834, 5.918], [1.369, 1.135, 11.996], [9.94, 4.544, 13.172], [0.571, 7.324, 5.473], [4.574, 1.642, 6.291], [4.758, 7.742, 8.311], [3.529, 2.829, 13.506], [9.273, 1.851, 10.026], [5.762, 0.288, 9.918], [0.84, 3.15, 16.829], [0.358, 5.767, 5.912], [0.875, 3.384, 9.444], [0.881, 8.876, 10.274], [5.62, 6.753, 7.374], [9.351, 6.058, 8.438], [1.473, 5.81, 9.844], [9.366, 5.022, 9.69], [4.083, 9.208, 5.897], [3.916, 5.112, 10.247], [1.255, 3.02, 15.237], [9.804, 0.37, 7.131], [9.552, 7.464, 9.181], [4.896, 7.964, 5.172], [0.142, 5.61, 7.533], [4.504, 1.344, 7.895], [8.575, 3.738, 12.79], [1.188, 1.428, 14.871], [0.369, 1.413, 7.835], [4.37, 0.25, 5.473], [4.915, 4.135, 11.071], [9.456, 5.36, 5.176], [0.702, 8.925, 14.642], [3.315, 7.041, 8.478], [2.176, 8.975, 11.27], [8.042, 10.392, 16.458], [8.207, 6.273, 7.324], [3.06, 4.377, 6.231], [7.349, 2.369, 6.92], [10.005, 7.437, 18.197], [9.886, 5.185, 23.772], [6.39, 7.992, 23.827], [8.08, 10.22, 19.692], [1.14, 9.143, 23.396], [9.888, 10.435, 23.773], [8.137, 3.893, 23.401], [7.984, 1.132, 18.194], [1.138, 7.673, 22.006], [1.137, 5.149, 21.814], [2.887, 5.186, 23.767], [6.082, 3.333, 16.658], [2.786, 9.85, 16.13], [2.888, 1.31, 22.297], [3.163, 2.004, 16.548], [8.14, 9.142, 23.4], [6.385, 2.743, 23.828], [6.387, 1.306, 22.302], [1.138, 3.893, 23.395], [8.136, 2.422, 22.014], [0.792, 3.258, 19.319], [2.889, 6.559, 22.297], [7.969, 5.208, 19.708], [4.646, 10.399, 21.815], [6.356, 6.452, 20.2], [2.889, 7.996, 23.823], [4.644, 5.15, 21.816], [4.638, 3.893, 23.398], [3.223, 4.119, 19.004], [1.323, 6.475, 18.166], [1.082, 10.074, 19.644], [8.139, 7.672, 22.011], [8.329, 9.484, 15.076], [9.7, 6.103, 13.476], [8.137, 5.146, 21.817], [2.6, 2.319, 18.352], [2.937, 8.062, 17.501], [4.639, 10.277, 19.603], [4.641, 7.674, 22.009], [9.886, 1.307, 22.3], [9.809, 8.942, 19.696], [8.497, 3.651, 18.544], [6.362, 9.104, 19.71], [8.039, 6.639, 18.345], [8.137, 10.397, 21.818], [0.817, 10.416, 16.033], [6.388, 5.183, 23.774], [2.871, 9.1, 19.444], [4.717, 1.324, 18.263], [0.077, 3.827, 14.458], [1.136, 10.398, 21.813], [4.483, 0.644, 15.955], [9.891, 7.995, 23.823], [6.313, 7.827, 17.982], [4.642, 9.143, 23.398], [1.136, 2.422, 22.006], [1.351, 5.142, 19.663], [4.761, 9.248, 17.666], [6.415, 1.1, 20.208], [9.938, 6.024, 20.006], [6.39, 6.557, 22.301], [4.639, 2.424, 22.008], [9.887, 6.558, 22.299], [6.389, 10.433, 23.776], [2.89, 10.436, 23.766], [6.576, 0.462, 15.993], [2.886, 2.745, 23.821], [2.888, 6.317, 20.302], [4.609, 5.414, 19.711], [2.833, 1.094, 20.098], [9.888, 2.745, 23.825], [9.855, 1.032, 20.05], [2.974, 7.286, 15.645], [7.668, 7.898, 13.27], [8.619, 1.95, 11.933], [9.906, 2.238, 18.18], [4.424, 1.698, 14.24], [6.204, 5.257, 16.166], [5.634, 9.14, 12.009], [4.525, 6.731, 18.186], [2.847, 8.587, 14.229], [9.476, 0.749, 16.46], [6.396, 7.243, 16.07], [9.63, 7.115, 16.287], [9.452, 7.776, 14.522], [4.674, 9.528, 14.488], [6.991, 6.366, 12.138], [7.361, 0.714, 12.775], [6.46, 2.474, 18.371], [1.107, 0.849, 18.062], [0.906, 8.914, 17.673], [6.595, 9.652, 13.699], [2.628, 3.654, 14.597], [6.161, 4.033, 19.59]]}, "structure_after_r2SCAN": {"cell_angstrom": [10.5, 10.5, 29.0], "elements": "Si Si Si O O O O O Si O O O O O O O O O Si O Si O O O Si O O O O O Si O Si O O Si Si O Si Si Si O O O Si O O O Si O O Si O Si Si O O O O O O O O Si O O O Si Si O Si Si Hf O O Hf Hf O Hf O O O O O O Hf O Hf O Hf Hf O O Hf Hf O O O O Hf O O Hf O O O O Hf Hf Hf O Hf O O O O O Hf O O O O O Hf O Hf Hf O Hf O O O Hf O Hf O O O O O Hf O O O O O Zr Zr O Hg O O Zr O O O Zr O Hg O Zr O O Zr O O", "tags": "1010001100100101101101001010101101011000111101100110110100011001010110001221222122211212222212121222111211211122111121211121212211112222212111211111111111111111111111", "positions_angstrom": [[5.076, 9.465, 10.498], [5.356, 6.507, 5.791], [5.481, 1.696, 9.134], [4.18, 5.397, 5.63], [1.628, 4.806, 5.559], [1.114, 8.47, 7.725], [4.954, 2.723, 10.258], [4.396, 3.933, 12.55], [8.049, 5.33, 6.003], [6.78, 2.412, 8.456], [10.314, 1.321, 12.466], [6.089, 2.103, 5.939], [2.906, 4.525, 7.855], [2.397, 2.293, 12.325], [0.042, 10.028, 5.927], [0.338, 4.438, 11.812], [6.386, 4.819, 11.04], [6.75, 5.894, 5.198], [2.882, 5.595, 9.078], [7.844, 9.35, 17.496], [1.043, 8.726, 6.133], [5.552, 8.139, 9.652], [2.514, 9.02, 5.574], [9.442, 9.755, 8.259], [0.26, 1.916, 9.37], [4.476, 9.098, 7.478], [3.453, 9.512, 10.298], [7.927, 3.803, 6.512], [1.947, 10.208, 12.355], [8.487, 1.21, 6.708], [0.372, 4.691, 10.231], [1.264, 1.064, 10.315], [0.017, 8.71, 8.883], [2.521, 7.846, 12.22], [3.513, 2.834, 5.918], [1.335, 1.171, 11.933], [9.838, 4.589, 13.092], [0.571, 7.324, 5.473], [4.574, 1.642, 6.291], [4.758, 7.742, 8.311], [3.446, 2.924, 13.401], [9.256, 1.874, 9.977], [5.785, 0.298, 9.895], [0.737, 3.336, 16.716], [0.358, 5.767, 5.912], [0.868, 3.399, 9.43], [0.836, 8.924, 10.276], [5.62, 6.753, 7.374], [9.351, 6.058, 8.438], [1.465, 5.819, 9.841], [9.352, 5.023, 9.684], [4.083, 9.208, 5.897], [3.915, 5.129, 10.214], [1.19, 3.136, 15.135], [9.804, 0.37, 7.131], [9.559, 7.46, 9.188], [4.896, 7.964, 5.172], [0.142, 5.61, 7.533], [4.504, 1.344, 7.895], [8.51, 3.719, 12.739], [1.021, 1.556, 14.748], [0.369, 1.413, 7.835], [4.37, 0.25, 5.473], [4.914, 4.16, 11.023], [9.456, 5.36, 5.176], [0.528, 8.999, 14.403], [3.315, 7.041, 8.478], [2.179, 9.039, 11.177], [7.86, 10.582, 16.33], [8.207, 6.273, 7.324], [3.06, 4.377, 6.231], [7.349, 2.369, 6.92], [9.666, 7.626, 17.978], [9.588, 5.398, 23.529], [6.091, 8.205, 23.584], [7.801, 10.393, 19.471], [0.841, 9.356, 23.153], [9.59, 10.648, 23.53], [7.838, 4.105, 23.158], [7.658, 1.225, 17.879], [0.84, 7.886, 21.763], [0.838, 5.362, 21.571], [2.588, 5.398, 23.524], [5.888, 3.575, 16.428], [2.484, 9.958, 15.959], [2.59, 1.522, 22.054], [2.916, 2.125, 16.335], [7.842, 9.355, 23.158], [6.086, 2.955, 23.585], [6.089, 1.519, 22.06], [0.839, 4.106, 23.153], [7.837, 2.634, 21.771], [0.496, 3.446, 19.133], [2.59, 6.772, 22.055], [7.664, 5.374, 19.472], [4.348, 10.611, 21.572], [6.058, 6.651, 19.954], [2.59, 8.208, 23.58], [4.345, 5.362, 21.573], [4.34, 4.106, 23.155], [2.915, 4.336, 18.743], [1.021, 6.693, 17.962], [0.788, 10.249, 19.417], [7.84, 7.885, 21.769], [8.298, 9.632, 14.989], [9.521, 6.154, 13.296], [7.839, 5.359, 21.574], [2.314, 2.517, 18.116], [2.609, 8.204, 17.312], [4.355, 10.479, 19.369], [4.342, 7.886, 21.766], [9.587, 1.52, 22.057], [9.53, 9.127, 19.543], [8.203, 3.764, 18.38], [6.08, 9.302, 19.477], [7.719, 6.768, 18.087], [7.839, 10.61, 21.575], [0.508, 10.5, 15.776], [6.089, 5.396, 23.532], [2.581, 9.305, 19.234], [4.499, 1.488, 18.006], [-0.015, 3.966, 14.414], [0.838, 10.611, 21.571], [4.233, 0.695, 15.825], [9.593, 8.207, 23.581], [6.02, 8.001, 17.769], [4.343, 9.356, 23.155], [0.837, 2.635, 21.764], [1.058, 5.335, 19.426], [4.483, 9.439, 17.456], [6.158, 1.318, 19.971], [9.626, 6.214, 19.759], [6.091, 6.769, 22.058], [4.34, 2.636, 21.765], [9.589, 6.771, 22.056], [6.09, 10.646, 23.534], [2.591, 10.648, 23.523], [6.37, 0.476, 15.752], [2.588, 2.958, 23.579], [2.595, 6.52, 20.058], [4.306, 5.602, 19.472], [2.582, 1.308, 19.867], [9.59, 2.957, 23.582], [9.537, 1.238, 19.799], [2.732, 7.37, 15.531], [7.528, 8.003, 13.17], [8.566, 1.945, 11.868], [9.66, 2.408, 17.971], [4.302, 1.769, 14.128], [5.971, 5.492, 15.901], [5.468, 9.219, 12.01], [4.251, 6.92, 17.96], [2.686, 8.651, 14.075], [9.266, 1.012, 16.269], [6.125, 7.493, 15.836], [9.404, 7.171, 16.086], [9.295, 7.855, 14.319], [4.463, 9.598, 14.418], [6.907, 6.437, 12.056], [7.301, 0.71, 12.701], [6.2, 2.672, 18.12], [0.842, 1.018, 17.853], [0.565, 9.101, 17.465], [6.446, 9.733, 13.682], [2.533, 3.785, 14.449], [5.854, 4.227, 19.338]]}, "run_times": ["melt and quench of 2 cells with the learned potential PET-MAD, 64 runs (166 atoms): 2,075 to 6,027 s each on 4 vCPUs (AMD EPYC, Intel Xeon).", "r²SCAN relaxation, 120 runs (166 atoms): 161 to 1,134 s each on 16 vCPUs (AMD EPYC, Intel Xeon).", "HSE06 single point, 3 runs (166 atoms): 475 to 554 s each on 16 vCPUs (AMD EPYC)."]}